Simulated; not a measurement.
{"formula": "Nb5Si3", "space_group": "I4/mcm", "property": "a calculation that gave no result", "of": {"calculation": "a search for hops corrected by DFT", "settings": {"ion": "Nb", "by": "interstitial", "directions": 1}}, "method": {"name": "a search for hops corrected by DFT, for the crystal as relaxed in r²SCAN", "program": "UPET 0.3.1, and the DFT code"}, "notes": ["The remaining notes are on the crystal's structure and ground state.", "A real form can lie above another if it is made at high pressure or temperature. DFT can also misrank two forms, as r²SCAN puts rutile above anatase, and hcp Co above bcc."], "caution": "The crystal's structure or ground state is in some doubt; see the notes after the results.", "structure": {"cell": {"a": 10.05, "c": 5.063}, "sites": [["Nb", "4b", 0, 0.5, 0.25], ["Nb", "16k", 0.0761, 0.219, 0], ["Si", "4a", 0, 0, 0.25], ["Si", "8h", 0.1645, 0.6645, 0]], "relaxed_in": "r²SCAN", "starting_structure": "a measured one from the Crystallography Open Database"}, "ground_state": {"method": "r²SCAN", "program": "dft", "energy_above_hull_meV_per_atom": 44, "magnetic_order": "none"}, "notes_on_the_results": {"notes": ["No barrier is given for interstitial Nb, since one candidate hop's saddle wasn't reached or wasn't sought, and the learned potential's rough energy halfway along it leaves open that this hop gives a lower path. The search ran in the learned potential PET-MAD, in a supercell of 48 atoms that repeats every 10.0 Å, with the crystal's lattice held. The interstitial is neutral, since the crystal is a metal. As the potential relaxes it in this supercell, without DFT, the interstitial can rest in several forms. Form A is at (0.25, 0.25, 0.25), with 2 Si at 2.34 Å and 4 Nb at 2.48 Å. Form B, which is 0.55 eV higher, is at (0.34, 0.16, 0.23), with 1 Si at 2.26 Å and 3 Nb at 2.35 to 2.59 Å (1 atom of Si has moved 1.1 Å). Form C, which is 0.79 eV higher, is spread out, with 3 Nb atoms off their sites in place of 2, whose sites span 2.96 Å. Form D, which is 0.79 eV higher, is a pair of Nb atoms 2.36 Å apart that share one Nb2 site. In r²SCAN, form D is the lowest, and form A is 0.19 eV higher and form C is 0.94 eV higher. As DFT relaxed form D, an atom moved 0.9 Å, so its energy may be another form's. Energies are counted from the interstitial's lowest form, and the potential's values, in the same supercell, are in brackets. Those values, all of the potential's other figures below and the lengths of the hops come from structures that the potential relaxed and DFT didn't. The potential's figures are counted from its own lowest form, which it puts 0.79 eV below the one that is lowest in r²SCAN. The interstitial's hop calculated in r²SCAN is one from form A to form C, in which 3 atoms move together, by 1.57, 1.57 and 0.76 Å, with its saddle at 0.94 eV (0.78). The potential's own energies, on structures that it relaxed and DFT didn't, give 0.78 eV in this supercell. Taken as they stand, DFT's give a path in all three directions at 0.94 eV. That figure fails a check, so it may be far off, and doesn't count as a value. The potential's own figures are also in doubt, since the interstitial's forms shift against each other by 0.79 eV between supercells of 48 and 288 atoms. Within one search, any second potential only recalculates the energies, with no atom moved, and its figures aren't given here.", "The remaining notes are on the crystal's structure and ground state.", "The crystal lies 44 meV per atom above another structure of this formula, a measured one (COD 1528784) in space group I4/mcm too but with its atoms arranged differently."]}, "run_times": {"this_calculation": ["The learned potential PET-MAD, relaxations and nudged elastic bands for an interstitial's hops, then single points of the smaller cell in PET-OMat (49 atoms, at least 6 paths, minima and saddles relaxed again with 289 atoms): 16 min on 16 vCPUs (AMD EPYC).", "The learned potential PET-MAD, finite-difference Hessian to precondition DFT's steps, 4 runs (49 atoms): 35 to 45 s each on 4 vCPUs, summing to 2.8 min.", "r²SCAN single point, 17 runs (49 atoms, 75 k-points): 29 s to 1.8 min each on 16 vCPUs (AMD EPYC), summing to 23 min.", "Together these used 11 vCPU-hours."]}}